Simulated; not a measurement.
{"formula": "Sc2TeO6", "space_group": "P321", "property": "lattice thermal conductivity", "of": {"temperature_K": 300}, "method": {"name": "the phonons' Boltzmann equation with three-phonon, four-phonon and isotope scattering, and wave-like tunnelling between branches, on forces from r²SCAN", "program": "The DFT code, phono3py 4.13 and FourPhonon 1.3, with our own scripts for the force constants", "known_error": "In our test of r²SCAN near 300 K on 44 crystals that are bonded in three dimensions, it lay typically 13% above single crystals' measured values and 50% above polycrystals', and one in ten was off by a factor of 2."}, "notes": ["The crystal is taken as perfectly ordered, and any mixing of its elements on one kind of site, as in a solid solution, would usually lower the conductivity, and greatly if their masses differ widely.", "The conductivity is a mean over directions, for the perfect lattice as it is at 0 K, whether or not that survives to this temperature.", "The force constants were fitted to the forces in 52 randomly displaced supercells, with Born charges found by perturbation theory with r²SCAN.", "The strongest bonds set the cubic forces' share, which says little of a loosely held atom.", "The carriers' medians are weighted by the heat that each mode carries, and that of the free path needn't be the product of the other two. These medians follow whichever modes still carry the heat, so more scattering can raise them.", "Branches are counted from the lowest at each wavevector.", "The phonons' mesh has 225 wavevectors, and a listed mode's share of the heat is that of all its equivalent wavevectors together. The modes nearest Γ also stand for the longer waves that the mesh misses, so their shares, and those of the lowest frequencies, depend on the mesh.", "Tunnelling between branches is in the conductivity, and is left out of the shares of the heat and of the medians.", "The grains' walls are taken to scatter every phonon. The values by axis within one grain have the bulk crystal's tunnelling.", "An element's sites are numbered in the order in which the structure lists them.", "Wavevectors q are in the reciprocal axes of the conventional cell.", "The values leave out spin–orbit coupling.", "The remaining notes are on the crystal's structure and ground state.", "The gap in r²SCAN is typically 20 to 30% too narrow, by our tests."], "values": {"conductivity_W_per_m_K": 7.2, "conductivity_by_axis_W_per_m_K": {"a": 6.9, "b": 6.9, "c": 7.9}, "isotopically_pure_conductivity_W_per_m_K": 7.3, "conductivity_in_100_nm_grains_W_per_m_K": 4.4, "conductivity_by_axis_within_one_100_nm_grain_W_per_m_K": {"a": 4.1, "b": 4.1, "c": 4.9}, "frequency_below_which_heat_is_carried_in_100_nm_grains_cm-1": {"50%": 81, "90%": 229}, "percent_of_heat_by_the_lowest_three_branches_in_100_nm_grains": 69, "lattice_thermal_diffusivity_mm2_per_s": 2.8, "isochoric_heat_capacity_MJ_per_m3_K": 2.56, "heat_carriers": {"median_free_path_nm": 63, "median_speed_km_per_s": 3.4, "median_lifetime_ps": 15, "percent_of_heat_capacity_that_carries_half_the_heat": 0.51}, "frequency_below_which_heat_is_carried_cm-1": {"50%": 63, "90%": 141}, "percent_of_heat_by_frequency_cm-1": {"0 to 50": 30, "50 to 75": 32, "75 to 100": 18, "100 to 125": 8, "125 to 150": 3, "150 to 175": 1, "175 to 200": 1, "200 to 225": 1, "225 to 250": 1, "over 250": 5}, "percent_of_heat_by_branch": {"1": 33, "2": 25, "3": 24, "4": 3, "5": 2, "6": 2, "7 to 81": 12}, "modes_that_carry_the_most_heat": [{"branch": 3, "at": "q = (1/5, 0, 0)", "equivalent_wavevectors": 6, "frequency_cm-1": 64, "speed_km_per_s": 6.9, "lifetime_ps": 18, "percent_of_heat": 8.1}, {"branch": 1, "at": "q = (1/5, 0, 0)", "equivalent_wavevectors": 6, "frequency_cm-1": 33, "speed_km_per_s": 3.8, "lifetime_ps": 43, "percent_of_heat": 6.0}, {"branch": 1, "at": "q = (0, 1/5, 1/9)", "equivalent_wavevectors": 6, "frequency_cm-1": 40, "speed_km_per_s": 3.4, "lifetime_ps": 58, "percent_of_heat": 5.3}, {"branch": 2, "at": "q = (1/5, 0, 0)", "equivalent_wavevectors": 6, "frequency_cm-1": 36, "speed_km_per_s": 4.0, "lifetime_ps": 31, "percent_of_heat": 4.8}, {"branch": 3, "at": "q = (0, 0, 1/9)", "equivalent_wavevectors": 2, "frequency_cm-1": 51, "speed_km_per_s": 6.4, "lifetime_ps": 38, "percent_of_heat": 4.7}, {"branch": 3, "at": "q = (1/5, 0, 1/9)", "equivalent_wavevectors": 6, "frequency_cm-1": 82, "speed_km_per_s": 6.1, "lifetime_ps": 13, "percent_of_heat": 3.9}, {"branch": 2, "at": "q = (0, 1/5, 1/9)", "equivalent_wavevectors": 6, "frequency_cm-1": 45, "speed_km_per_s": 3.7, "lifetime_ps": 36, "percent_of_heat": 3.9}, {"branch": 1, "at": "q = (1/5, 0, 1/9)", "equivalent_wavevectors": 6, "frequency_cm-1": 40, "speed_km_per_s": 3.4, "lifetime_ps": 41, "percent_of_heat": 3.8}], "heat_capacity_weighted_anharmonic_linewidth_percent_of_frequency": 1.3, "cubic_forces_at_classical_thermal_displacements_percent_of_harmonic": 13, "four_phonon_percent_of_heat_carrying_phonons_scattering": 2, "tunnelling_percent_of_conductivity": 7}, "structure": {"cell": {"a": 8.762, "c": 4.81}, "sites": [["Sc", "3e", 0.3708, 0, 0], ["Sc", "3f", 0.7064, 0, 0.5], ["Te", "1a", 0, 0, 0], ["Te", "2d", "1/3", "2/3", 0.4972], ["O", "6g", 0.0904, 0.2098, 0.2192], ["O", "6g", 0.1244, 0.5806, 0.2735], ["O", "6g", 0.2226, 0.4562, 0.7206]], "relaxed_in": "r²SCAN", "starting_structure": "a calculated one from the Materials Project"}, "ground_state": {"method": "r²SCAN", "program": "dft", "energy_above_hull_meV_per_atom": 0, "magnetic_order": "none"}, "notes_on_the_results": {"notes": ["The conductivity would be 2% higher without four-phonon scattering, and unchanged in the relaxation-time approximation.", "Our own correction for the longest sound waves, which phono3py's mesh samples poorly, gives 18% of the conductivity.", "Tunnelling isn't calculated again for the mean values without four-phonon scattering, with one isotope of each element and in grains, but is held at 0.53 W/(m K).", "By the fitted force constants, the lowest optical mode at Γ is 116 cm⁻¹, moving the atoms mostly along c, with 64% of its kinetic energy on Te (37% on Te1 and 27% on Te2) and 28% on O (19% on O1); and the lowest mode of the waves that double the cell, at M, is 75 cm⁻¹, with 42% of its kinetic energy on Te (34% on Te2), 29% on O (13% on O3) and 29% on Sc (15% on Sc2 and 13% on Sc1).", "A separate calculation of its harmonic spectrum, by frozen waves, found no imaginary mode at its own wavevectors."]}, "run_times": {"this_property": ["Drawing of randomly displaced supercells: 3 s on 4 vCPUs (Intel Xeon).", "r²SCAN single point, 56 runs: from 10 s (81 atoms, 4 k-points) to 48 s (135 atoms, 2×2×2 k-mesh) on 16 vCPUs (AMD EPYC), summing to 20 min.", "r²SCAN DFPT permittivity and Born charges with their ground state (27 atoms, 36 k-points, further k-points of its own for the field's response): 22 s on 16 vCPUs (AMD EPYC).", "phono3py and FourPhonon, phonon Boltzmann transport with three-phonon scattering and randomly sampled four-phonon processes, after a fit of force constants to given forces (27 atoms, 225 three-phonon q-points): 5.9 min on 16 vCPUs (AMD EPYC).", "Together these used 6.9 vCPU-hours."]}}